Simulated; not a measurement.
{"formula": "LaY7O12", "space_group": "C2/c", "property": "core-level shift in X-ray photoemission", "of": {"line": "Y 3d", "reference": "yttrium, in space group 194"}, "method": {"name": "r²SCAN without spin–orbit coupling, with a core electron taken out of one atom in a supercell of 40 atoms, and the valence electrons relaxed (ΔSCF). Our own script subtracts the reference crystal's result", "program": "VASP 6.6.1, with our DFT code and pydefect 0.10.1 for a charged supercell's images", "known_error": "In our tests on 16 lines of oxides with a gap, 11 shifts were 0.4 to 1.5 eV above the measured ones, by 1.1 on average, and the others, which were Ti's and those of the narrow-gap Bi₂O₂Se, were up to 0.8 below them."}, "notes": ["The hole leaves the supercell charged. The screening part includes a correction of +0.65 eV for its periodic images, with the electrons' permittivity of 3.8 that our DFT code gives in r²SCAN.", "Counted from the valence band's top, as the known error's measurements of such crystals are too, a shift tells as much of that top as of the atom's charge. Counted from the Fermi level, as most spectra are, the line would lie higher by up to that top's real distance from the conduction band. The top is r²SCAN's, whose error differs between kinds of state, so a small shift between two crystals with unlike tops may be the functional's.", "The sites of Y are numbered as the structure lists them, and a value without a site is the mean over its atoms.", "A positive shift is a higher binding energy than the reference's. The initial-state part is from the level's depth in the ground state, and the screening part is positive where the hole is screened less well than in the reference. Satellites, vibrations and surfaces are left out.", "The level's depth is from the crystal's own cell, and the screening part from two runs of the supercell with the same settings, with the hole and without. There the hole's atom is a species of its own, and the others may have softer PAW files.", "The reference was calculated at its measured structure.", "The remaining notes are on the crystal's structure and ground state.", "The gap in r²SCAN is typically 20 to 30% too narrow, by our tests."], "structure": {"cell": {"a": 15.083, "b": 10.706, "c": 10.697, "beta": 134.75}, "sites": [["La", "4a", 0, 0, 0], ["Y", "4b", 0, 0.5, 0], ["Y", "4e", 0, 0.2235, 0.25], ["Y", "4e", 0, 0.7151, 0.25], ["Y", "8f", 0.2194, 0.2513, 0.721], ["Y", "8f", 0.2463, 0.4982, 0.5269], ["O", "8f", 0.0967, 0.3718, 0.4577], ["O", "8f", 0.1067, 0.1333, 0.7555], ["O", "8f", 0.1278, 0.3584, 0.0296], ["O", "8f", 0.1333, 0.1453, 0.2381], ["O", "8f", 0.1407, 0.404, 0.7699], ["O", "8f", 0.1463, 0.107, 0.5146]], "relaxed_in": "r²SCAN", "starting_structure": "an ordered model of a disordered alloy, made by putting other elements into a structure from the Materials Project or the Crystallography Open Database and relaxing it with the learned potential PET-OMat"}, "values": {"binding_energy_from_the_valence_band_top_eV": 154.64, "binding_energy_shift_eV": -1.16, "initial_state_part_eV": -3.59, "screening_part_eV": 2.43, "binding_energy_from_the_valence_band_top_by_site_eV": {"Y1": 154.64, "Y2": 154.65, "Y3": 154.64, "Y4": 154.64, "Y5": 154.64}, "binding_energy_shift_by_site_eV": {"Y1": -1.16, "Y2": -1.15, "Y3": -1.16, "Y4": -1.16, "Y5": -1.16}, "initial_state_part_by_site_eV": {"Y1": -3.64, "Y2": -3.58, "Y3": -3.58, "Y4": -3.58, "Y5": -3.58}, "screening_part_by_site_eV": {"Y1": 2.47, "Y2": 2.42, "Y3": 2.42, "Y4": 2.42, "Y5": 2.42}, "counted_from": "the valence band's top", "reference_counted_from": "the Fermi level"}, "ground_state": {"method": "r²SCAN", "program": "our DFT code", "energy_above_hull_meV_per_atom": 13, "magnetic_order": "none"}, "run_times": {"this_property": ["Our DFT code, r²SCAN DFPT permittivity and Born charges with their ground state (40 atoms, 24 k-points, further k-points of its own for the field's response): 34 s on 16 vCPUs (AMD EPYC).", "pydefect, image-charge correction: 2 s on 4 vCPUs (AMD EPYC).", "Its runs, timed or not, include those on its reference."]}}